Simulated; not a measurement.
{"formula": "C7H15B10N", "space_group": "P-1", "property": "electric field gradients and quadrupole couplings", "method": {"name": "r²SCAN+rVV10", "program": "dft", "known_error": "In our tests on 74 crystals, 83 quadrupole couplings of various elements lay typically 10% from the measured ones, and within 25% four times in five, though small ones can be far off."}, "notes": ["The gradients are for atoms at rest. Vzz is the tensor's principal value of largest size. A coupling is the size of eQVzz/h, for the isotope's tabulated quadrupole moment Q (Stone, IAEA, INDC(NDS)-0833, 2021). A site's number counts its element's sites in the structure's order.", "Our tests had no ²H, and no ¹⁴N in a molecule. Where water or a CH₃, NH₃ or NH₄ group turns, a measured coupling is an average, and can be far smaller.", "The remaining notes are on the crystal's structure and ground state.", "In a crystal of molecules, the gap in r²SCAN+rVV10 was typically 35 to 45% narrower than by G₀W₀ in our tests."], "caution": "Some of these results are doubtful; see the notes after them.", "structure": {"cell": {"a": 7.141, "b": 7.558, "c": 10.924, "alpha": 99.99, "beta": 91.34, "gamma": 90.64}, "sites": [["C", "2i", 0.0242, 0.0656, 0.3108], ["C", "2i", 0.0673, 0.8995, 0.2409], ["C", "2i", 0.12, 0.818, 0.7353], ["C", "2i", 0.1329, 0.1266, 0.4181], ["C", "2i", 0.2144, 0.8035, 0.2797], ["C", "2i", 0.314, 0.8757, 0.3875], ["C", "2i", 0.3422, 0.8282, 0.6967], ["H", "2i", -0.01, 0.847, 0.1558], ["H", "2i", 0.021, 0.1608, 0.0587], ["H", "2i", 0.0935, 0.4423, 0.2757], ["H", "2i", 0.1065, 0.2559, 0.4751], ["H", "2i", 0.1666, 0.627, 0.5261], ["H", "2i", 0.1532, 0.4625, 0.945], ["H", "2i", 0.2533, 0.6761, 0.226], ["H", "2i", 0.2643, 0.3242, 0.6762], ["H", "2i", 0.2852, 0.0796, 0.8703], ["H", "2i", 0.3707, 0.923, 0.6352], ["H", "2i", 0.3652, 0.123, 0.1742], ["H", "2i", 0.3874, 0.8032, 0.0406], ["H", "2i", 0.4328, 0.8061, 0.4197], ["H", "2i", 0.439, 0.4096, 0.3935], ["H", "2i", 0.4382, 0.5117, 0.1264], ["B", "2i", 0.0627, 0.6044, 0.7522], ["B", "2i", 0.107, 0.7755, 0.8831], ["B", "2i", 0.2058, 0.5602, 0.8782], ["B", "2i", 0.2116, 0.6436, 0.6322], ["B", "2i", 0.2701, 0.4789, 0.7222], ["B", "2i", 0.2838, 0.9214, 0.844], ["B", "2i", 0.3418, 0.7581, 0.9348], ["B", "2i", 0.443, 0.5742, 0.8357], ["B", "2i", 0.4465, 0.6259, 0.6834], ["B", "2i", 0.4906, 0.7969, 0.8139], ["N", "2i", 0.274, 0.0343, 0.4564]], "relaxed_in": "r²SCAN+rVV10", "starting_structure": "a measured one from the Crystallography Open Database"}, "values": {"sites": {"C1": {"Vzz_1e21_V_per_m2": -2.16, "asymmetry": 0.51}, "C2": {"Vzz_1e21_V_per_m2": 3.78, "asymmetry": 0.16}, "C3": {"Vzz_1e21_V_per_m2": 1.98, "asymmetry": 0.52}, "C4": {"Vzz_1e21_V_per_m2": 2.97, "asymmetry": 0.52}, "C5": {"Vzz_1e21_V_per_m2": 3.25, "asymmetry": 0.04}, "C6": {"Vzz_1e21_V_per_m2": 3.28, "asymmetry": 0.61}, "C7": {"Vzz_1e21_V_per_m2": 2.43, "asymmetry": 0.94}, "H1": {"Vzz_1e21_V_per_m2": 2.85, "asymmetry": 0.05, "isotope": "2H", "quadrupole_coupling_size_MHz": 0.197, "highest_NQR_line_MHz": 0.15}, "H2": {"Vzz_1e21_V_per_m2": 2.03, "asymmetry": 0.04, "isotope": "2H", "quadrupole_coupling_size_MHz": 0.14, "highest_NQR_line_MHz": 0.107}, "H3": {"Vzz_1e21_V_per_m2": 2.04, "asymmetry": 0.04, "isotope": "2H", "quadrupole_coupling_size_MHz": 0.141, "highest_NQR_line_MHz": 0.107}, "H4": {"Vzz_1e21_V_per_m2": 2.79, "asymmetry": 0.08, "isotope": "2H", "quadrupole_coupling_size_MHz": 0.193, "highest_NQR_line_MHz": 0.149}, "H5": {"Vzz_1e21_V_per_m2": 2.03, "asymmetry": 0.01, "isotope": "2H", "quadrupole_coupling_size_MHz": 0.141, "highest_NQR_line_MHz": 0.106}, "H6": {"Vzz_1e21_V_per_m2": 2.02, "asymmetry": 0.01, "isotope": "2H", "quadrupole_coupling_size_MHz": 0.139, "highest_NQR_line_MHz": 0.105}, "H7": {"Vzz_1e21_V_per_m2": 2.87, "asymmetry": 0.05, "isotope": "2H", "quadrupole_coupling_size_MHz": 0.199, "highest_NQR_line_MHz": 0.152}, "H8": {"Vzz_1e21_V_per_m2": 2.0, "asymmetry": 0.01, "isotope": "2H", "quadrupole_coupling_size_MHz": 0.138, "highest_NQR_line_MHz": 0.104}, "H9": {"Vzz_1e21_V_per_m2": 2.03, "asymmetry": 0.01, "isotope": "2H", "quadrupole_coupling_size_MHz": 0.14, "highest_NQR_line_MHz": 0.106}, "H10": {"Vzz_1e21_V_per_m2": 2.65, "asymmetry": 0.02, "isotope": "2H", "quadrupole_coupling_size_MHz": 0.183, "highest_NQR_line_MHz": 0.138}, "H11": {"Vzz_1e21_V_per_m2": 2.05, "asymmetry": 0.03, "isotope": "2H", "quadrupole_coupling_size_MHz": 0.142, "highest_NQR_line_MHz": 0.107}, "H12": {"Vzz_1e21_V_per_m2": 2.05, "asymmetry": 0.01, "isotope": "2H", "quadrupole_coupling_size_MHz": 0.142, "highest_NQR_line_MHz": 0.107}, "H13": {"Vzz_1e21_V_per_m2": 2.73, "asymmetry": 0.07, "isotope": "2H", "quadrupole_coupling_size_MHz": 0.189, "highest_NQR_line_MHz": 0.145}, "H14": {"Vzz_1e21_V_per_m2": 2.03, "asymmetry": 0.03, "isotope": "2H", "quadrupole_coupling_size_MHz": 0.14, "highest_NQR_line_MHz": 0.106}, "H15": {"Vzz_1e21_V_per_m2": 2.07, "asymmetry": 0.02, "isotope": "2H", "quadrupole_coupling_size_MHz": 0.143, "highest_NQR_line_MHz": 0.108}, "B1": {"Vzz_1e21_V_per_m2": -1.6, "asymmetry": 0.58, "Vzz_axis": "towards a neighbouring H", "isotope": "11B", "quadrupole_coupling_size_MHz": 1.57, "highest_NQR_line_MHz": 0.83}, "B2": {"Vzz_1e21_V_per_m2": -1.6, "asymmetry": 0.57, "Vzz_axis": "at 12° to the line to its nearest atom, an H", "isotope": "11B", "quadrupole_coupling_size_MHz": 1.57, "highest_NQR_line_MHz": 0.828}, "B3": {"Vzz_1e21_V_per_m2": -1.27, "asymmetry": 0.08, "Vzz_axis": "towards a neighbouring H", "isotope": "11B", "quadrupole_coupling_size_MHz": 1.25, "highest_NQR_line_MHz": 0.625}, "B4": {"Vzz_1e21_V_per_m2": -1.85, "asymmetry": 0.28, "Vzz_axis": "at 16° to the line to its nearest atom, an H", "isotope": "11B", "quadrupole_coupling_size_MHz": 1.82, "highest_NQR_line_MHz": 0.92}, "B5": {"Vzz_1e21_V_per_m2": -1.23, "asymmetry": 0.1, "Vzz_axis": "towards a neighbouring H", "isotope": "11B", "quadrupole_coupling_size_MHz": 1.21, "highest_NQR_line_MHz": 0.607}, "B6": {"Vzz_1e21_V_per_m2": -1.93, "asymmetry": 0.26, "Vzz_axis": "at 16° to the line to its nearest atom, an H", "isotope": "11B", "quadrupole_coupling_size_MHz": 1.89, "highest_NQR_line_MHz": 0.958}, "B7": {"Vzz_1e21_V_per_m2": -1.32, "asymmetry": 0.1, "Vzz_axis": "towards a neighbouring H", "isotope": "11B", "quadrupole_coupling_size_MHz": 1.29, "highest_NQR_line_MHz": 0.647}, "B8": {"Vzz_1e21_V_per_m2": -1.28, "asymmetry": 0.08, "Vzz_axis": "towards a neighbouring H", "isotope": "11B", "quadrupole_coupling_size_MHz": 1.26, "highest_NQR_line_MHz": 0.628}, "B9": {"Vzz_1e21_V_per_m2": -1.56, "asymmetry": 0.56, "Vzz_axis": "at 12° to the line to its nearest atom, an H", "isotope": "11B", "quadrupole_coupling_size_MHz": 1.54, "highest_NQR_line_MHz": 0.807}, "B10": {"Vzz_1e21_V_per_m2": -1.64, "asymmetry": 0.53, "Vzz_axis": "towards a neighbouring H", "isotope": "11B", "quadrupole_coupling_size_MHz": 1.61, "highest_NQR_line_MHz": 0.84}, "N": {"Vzz_1e21_V_per_m2": -9.72, "asymmetry": 0.32, "isotope": "14N", "quadrupole_coupling_size_MHz": 4.8, "highest_NQR_line_MHz": 3.98}}}, "ground_state": {"method": "r²SCAN+rVV10", "program": "dft", "energy_above_hull_meV_per_atom": 202, "magnetic_order": "none"}, "notes_on_the_results": {"notes": ["By Löwdin's projections, B10's p orbital along the axis of Vzz holds 0.99 electrons, and the two across it 0.66 each on average; B4's p orbital along the axis of Vzz holds 0.99 electrons, and the two across it 0.64 each on average; B6's p orbital along the axis of Vzz holds 0.99 electrons, and the two across it 0.64 each on average. These counts move charge from anions to cations, so they compare only between sites with like neighbours, and to about 0.03 electron. In our tests such counts followed large changes of a gradient, but not always those of about 10%.", "Where the asymmetry is near 1, Vzz's sign and axis say little.", "The remaining notes are on the crystal's structure and ground state.", "Its volume ends 5% smaller than in the measured structure from which it began. The calculation leaves out thermal and zero-point expansion."]}, "run_times": {"this_property": ["r²SCAN+rVV10 single point with electric field gradients (66 atoms, 72 k-points): 23 s on 16 vCPUs (AMD EPYC).", "r²SCAN+rVV10 single point (66 atoms, 72 k-points): 39 s on 16 vCPUs (AMD EPYC).", "Together these used 17 vCPU-minutes."]}}